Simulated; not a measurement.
{"formula": "Mg2MoO4(SeO3)", "space_group": "P2_1", "property": "band gap under pressure", "method": {"name": "r²SCAN, from cells of slightly less and more volume with the shape and atoms relaxed, at 0 K", "program": "dft", "known_error": "In our tests of r²SCAN on nine mostly stiff crystals without moments, the gap's dE/d ln V was on average 1.0 eV from the measured one and its dE/dP 7 meV per GPa, though a soft crystal's error per GPa can be many times that."}, "notes": ["The remaining notes are on the crystal's structure and ground state.", "In a wide-gap oxide of Ti, V, Nb, Ta, Mo or W, the gap in r²SCAN is typically 0 to 15% below the measured edge of absorption, by our tests."], "caution": "Some of these results are doubtful; see the notes after them.", "structure": {"cell": {"a": 5.259, "b": 8.415, "c": 6.943, "beta": 97.98}, "sites": [["Mg", "2a", 0.0386, 0, 0.2677], ["Mg", "2a", 0.4356, 0.8242, 0.0109], ["Mo", "2a", 0.4168, 0.3283, 0.4861], ["Se", "2a", 0.0391, 0.1293, 0.8781], ["O", "2a", 0.1604, 0.6592, 0.949], ["O", "2a", 0.1888, 0.3107, 0.8736], ["O", "2a", 0.1999, 0.4781, 0.5301], ["O", "2a", 0.254, 0.1461, 0.4573], ["O", "2a", 0.2651, 0.0346, 0.0375], ["O", "2a", 0.3276, 0.8202, 0.3106], ["O", "2a", 0.4693, 0.8696, 0.7339]], "relaxed_in": "r²SCAN", "starting_structure": "a guess, made by putting other elements into another crystal's structure, and relaxing or resizing it with learned potentials"}, "values": {"gap_slope_with_pressure_meV_per_GPa": 37.0, "gap_slope_with_log_volume_eV": -1.73, "least_direct_gap_slope_with_log_volume_eV": -0.82, "hydrostatic_bulk_modulus_GPa": 46.7}, "ground_state": {"method": "r²SCAN", "program": "dft", "energy_above_hull_meV_per_atom": 5, "band_gap_eV": 4.32, "magnetic_order": "none"}, "notes_on_the_results": {"notes": ["With 2% less and more volume (steps of 0.02 in ln V), and the shape and atoms relaxed, the pressure changes by +0.93 and −0.93 GPa, which is a bulk modulus of 46.7 GPa. Each 1% of volume changes a by 0.15%, b by 0.74% and c by 0.16%, and the angles too.", "The r²SCAN gap changes by +37 meV when squeezed and by −32 meV when stretched, so dE/d ln V is −1.73 eV and dE/dP is 37.0 meV per GPa.", "The least direct gap changes by +19 meV when squeezed and by −14 meV when stretched, so its dE/d ln V is −0.82 eV and its dE/dP is 17.5 meV per GPa.", "A slope of under 1 eV in the volume is within the method's error, so even its sign is unsure."]}, "run_times": {"this_property": ["r²SCAN relaxation in a fixed cell, 7 runs (22 atoms, 126 k-points): from 26 s (4 steps) to 47 s (5 steps) on 16 vCPUs (AMD EPYC), summing to 4.3 min.", "r²SCAN single point with band energies, 3 runs (22 atoms, 36 k-points): from 9 s to 16 s (both of those: bands at 55 k-points) on 16 vCPUs (AMD EPYC), summing to 41 s.", "Together these used 80 vCPU-minutes."]}}